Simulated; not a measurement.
{"formula": "Na2SrZn2S4", "space_group": "C2/m", "property": "relaxed structure and formation energy", "method": {"name": "r²SCAN", "program": "dft", "known_error": "On compounds other than oxides and halides in our tests, it missed measured formation enthalpies by 0.06 eV per atom and volumes by 1.6% on average. Its competing phases and elements may have used any of our builds. Put on one zero, their energies agreed within 0.13 meV per atom in nine of ten, but about one magnetic run in fifty ended in another state."}, "notes": ["A learned potential took the relaxation's first steps, and DFT finished it. No distortion of lower symmetry was looked for, except any that an order of spins or orbitals brings, so the crystal may be unstable against one.", "The hull is built from a list of measured and predicted phases of these elements, in the same method. Most of those were relaxed by a learned potential and then loosely by DFT, which in a few left the potential's cell as it was.", "A label such as S1 counts that element's sites, in the structure's order.", "Our list of phases has no other structure of this formula, so none was compared.", "The gap in r²SCAN is typically 20 to 30% too narrow, by our tests."], "values": {"formation_energy_eV_per_atom": -1.381, "energy_above_hull_meV_per_atom": 45, "cohesive_energy_eV_per_atom": 3.46, "band_gap_eV": 2.75, "gap_is_direct": false, "least_direct_gap_eV": 2.78, "density_g_per_cm3": 3.08, "volume_Å3_per_atom": 23.5, "magnetic_order": "none", "dimensions_of_bonding": 3, "is_polar": false, "nearest_neighbours_Å": {"Zn–S": 2.28, "Na–S": 2.78, "Sr–S": 2.93}, "neighbours": {"Na": "5 S (2 at 2.78, 1 at 2.99 and 2 at 3.03 Å) [NaS₅ square pyramid]", "Sr": "6 S (4 at 2.93 and 2 at 2.99 Å) [SrS₆ octahedron, angles 84 to 96°]", "Zn": "4 S (1 at 2.28, 1 at 2.35 and 2 at 2.48 Å) [ZnS₄ tetrahedron, angles 100 to 123°]", "S1": "3 Zn (1 at 2.35 and 2 at 2.48 Å), 1 Sr at 2.99 Å and 2 Na at 3.03 Å", "S2": "1 Zn at 2.28 Å, 3 Na (2 at 2.78 and 1 at 2.99 Å) and 2 Sr at 2.93 Å"}, "shortest_distances_of_other_pairs_Å": {"Zn–Zn": 3.11, "Sr–Zn": 3.46, "Na–Zn": 3.62, "Na–Na": 3.96}, "lowest_mixture_of_other_formulas": [{"formula": "Na4Zn3S5", "space_group": "Pnma", "share_of_atoms": 0.667, "formation_energy_eV_per_atom": -1.154, "structure_is_from": "the Materials Project"}, {"formula": "SrS", "space_group": "Fm-3m", "share_of_atoms": 0.222, "formation_energy_eV_per_atom": -2.464, "structure_is_from": "the Materials Project"}, {"formula": "ZnS", "space_group": "F-43m", "share_of_atoms": 0.111, "formation_energy_eV_per_atom": -0.982, "structure_is_from": "the Materials Project"}], "energy_above_that_mixture_meV_per_atom": 45}, "structure": {"cell": {"a": 13.469, "b": 4.006, "c": 10.335, "beta": 130.65}, "sites": [["Na", "4i", 0.1664, 0, 0.7858], ["Sr", "2a", 0, 0, 0], ["Zn", "4i", 0.3507, 0, 0.6431], ["S", "4i", 0.2573, 0, 0.356], ["S", "4i", 0.4296, 0, 0.1345]], "relaxed_in": "r²SCAN", "before_relaxation": {"source": "a calculated one from the Alexandria database", "space_group": "C2/m", "cell": {"a": 13.597, "b": 4.036, "c": 10.371, "beta": 130.35}, "sites": [["Na", "4i", 0.1675, 0, 0.7876], ["Sr", "2a", 0, 0, 0], ["Zn", "4i", 0.3513, 0, 0.6432], ["S", "4i", 0.2559, 0, 0.3543], ["S", "4i", 0.4299, 0, 0.1347]]}}, "notes_on_the_results": {"notes": ["Through its 5 S, Na shares edges with 4 Na, 3 Sr and 1 Zn, and corners with 2 Sr and 7 Zn. Through its 6 S, Sr shares edges with 6 Na, 2 Sr and 4 Zn, and corners with 4 Na and 2 Zn. Through its 4 S, Zn shares edges with 1 Na, 2 Sr and 2 Zn, and corners with 7 Na, 1 Sr and 2 Zn (Zn–S–Zn 108°).", "The formation energy is relative to bcc Na, fcc Sr (ferromagnetic in r²SCAN, unlike the real metal; the moments lower that metal by about 8 meV per Sr atom), hcp Zn and orthorhombic S₈.", "No moments survive from a start with parallel spins.", "The band gap is indirect, from the zone-boundary point k = (0, 0, 0.5) to Γ. The least direct gap lies at Γ. Here k is in the reciprocal axes of the conventional cell."]}, "run_times": {"relaxation_and_ground_state": ["The learned potential PET-MAD, first guess at the structure, which DFT may not use (9 atoms): 10 s on 4 vCPUs (AMD EPYC).", "r²SCAN single point, 2 runs (9 atoms): 14 s (48 k-points, spin-polarised) and 14 s (180 k-points) on 4 vCPUs (Intel Xeon).", "r²SCAN relaxation (9 atoms, 48 k-points, 5 steps): 16 s on 4 vCPUs (Intel Xeon).", "r²SCAN single point with band energies, 2 runs (9 atoms, 48 k-points): 12 s (bands at 21 k-points) and 18 s (bands at 107 k-points) on 4 vCPUs (Intel Xeon).", "Together these used 5.6 vCPU-minutes."]}}